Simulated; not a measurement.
{"formula": "Ra3ThS7", "space_group": "Imm2", "property": "refractive index and optical absorption", "method": {"name": "r²SCAN+rVV10 by independent particles, moved to HSE06's gap, without excitons, local fields, phonons or spin–orbit coupling", "program": "dft", "known_error": "In our tests on 54 crystals with direct gaps over 1.2 eV, it missed the refractive index measured below the gap by 3% on average, while Abbe numbers were about a quarter too high, and absorption near the edge was often only half the measured."}, "notes": ["The onsets share the error of HSE06's gap. In our tests on 150 semiconductors to which it gave 1 to 4 eV, HSE06 missed the measured gap by 0.3 eV on average, and was up to about 1 eV too narrow in ionic ones.", "Coordinates of k are in the reciprocal axes of the conventional cell.", "The remaining notes are on the crystal's structure and ground state.", "Nearly all the compounds of Ra from which the hull is built are copies of like elements' compounds, so a missing competing phase is likelier than usual.", "The gap in r²SCAN+rVV10 is typically 20 to 30% too narrow, by our tests."], "structure": {"cell": {"a": 5.674, "b": 12.329, "c": 9.359}, "sites": [["Ra", "2a", 0, 0, 0], ["Ra", "4d", 0, 0.2583, 0.2984], ["Th", "2b", 0, 0.5, 0.9158], ["S", "2a", 0, 0, 0.3581], ["S", "4c", 0.315, 0, 0.703], ["S", "4d", 0, 0.2723, 0.955], ["S", "4d", 0, 0.4146, 0.6227]], "relaxed_in": "r²SCAN+rVV10", "starting_structure": "a guess, made by putting other elements into another crystal's structure, with its cell estimated from like compounds, by learned potentials and a fit to DFT's volumes"}, "values": {"refractive_index_at_long_wavelengths": 2.22, "electronic_permittivity": 4.95, "refractive_index_at_589_nm": 2.32, "refractive_index_at_589_nm_by_polarisation": {"along a": 2.34, "along b": 2.35, "along c": 2.27}, "birefringence_at_long_wavelengths": 0.069, "birefringence_at_589_nm": 0.075, "abbe_number": 17, "onset_of_direct_absorption_at_1_per_μm_eV": 3.27, "onset_above_band_gap_eV": 0.35, "onset_of_direct_absorption_at_10_per_μm_eV": 4.3, "direct_absorption_at_589_nm_per_μm": 0, "efficiency_of_an_ideal_solar_cell_0.5_μm_thick_by_direct_absorption_percent": 1.9}, "ground_state": {"method": "r²SCAN+rVV10", "program": "dft", "energy_above_hull_meV_per_atom": 10, "magnetic_order": "none"}, "notes_on_the_results": {"notes": ["Every transition is moved up by 0.79 eV, which makes the least direct gap 3.05 eV, as in HSE06. The band gap in HSE06 is 2.92 eV, and without phonons nothing is absorbed between the two.", "The transition across r²SCAN+rVV10's least direct gap, at a point near k = (0.5, 0, 0), is forbidden or nearly so: its Kane energy 2|p|²/m is under 0.01 eV. The first transition at that point whose mean Kane energy is 1 eV or more lies 1.85 eV higher.", "Some polarisation reaches 1 per μm at 3.23 eV, and at 3.70 eV all of them do, a spread of 0.47 eV. By axis, it is first reached at 3.50 eV along a, 3.70 eV along b and 3.23 eV along c.", "Up to 10 eV, the mean ε₂, smoothed by 0.1 eV, has peaks of 6.3 at 5.0 eV, 7.4 at 6.7 eV and 9.4 at 7.9 eV.", "Sunlight (AM1.5G) offers 2.3 mA/cm² above the band gap of 2.92 eV, of which a film 500 nm thick on a mirror, with no reflection at its front, absorbs 0.8 by direct transitions. With only the radiative loss of a perfect absorber with that gap, a film's efficiency would be 1.9%."]}, "run_times": {"this_property": ["HSE06 single point with band energies (11 atoms, 45 k-points, bands at 7 k-points): 27 s on 32 vCPUs (AMD EPYC).", "r²SCAN+rVV10 single point with independent-particle optics, 2 runs (11 atoms, 45 k-points): 76 s (1 k-point for the optics, 49 empty bands) and 7.4 min (85 empty bands, k·p interpolation between the k-points) on 4 vCPUs (Intel Xeon).", "Together these used 49 vCPU-minutes."]}}